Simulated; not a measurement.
{"formula": "Cu2GeS3", "space_group": "Cc", "property": "sound speeds, the Debye temperature, and rough estimates of the thermal conductivity", "method": {"name": "Christoffel's equation for sound, starting from the crystal as relaxed in vdW-DF-cx", "program": "VASP 6.6.1", "run_in": "vdW-DF-cx", "by_quantity": ["Debye temperature, longitudinal speed of sound, transverse speed of sound: vdW-DF-cx, from the elastic constants"], "in_general": "The elastic constants, from strained cells in the ground state's own method, give the speeds and the Debye temperature. Cahill's model gives the conductivity of a glass, and Slack's formula a rough one for the crystal, with no scattering calculated and the anharmonicity guessed from Poisson's ratio. In our test on 51 measured crystals, with r²SCAN's elastic constants, Slack's was typically off by a factor of 2.6, either way. The ground state's own program gives the stresses. Our own scripts fit the elastic constants to them, and apply the published formulas."}, "values": {"longitudinal_sound_speed_of_a_polycrystal_in_km/s": 5.28, "shear_sound_speed_of_a_polycrystal_in_km/s": 2.72, "Debye_mean_of_the_sound_speeds_in_km/s": 3.01, "highest_sound_speed_in_any_direction_in_km/s": 5.7, "lowest_sound_speed_in_any_direction_in_km/s": 2.13, "acoustic_impedance_of_a_polycrystal_in_MRayl": 23.8, "Debye_temperature_from_the_elastic_constants_in_K": 341, "least_lattice_thermal_conductivity_at_300_K_by_Cahill's_model_in_W/(m_K)": 0.78, "lattice_thermal_conductivity_at_300_K_by_Slack's_formula_in_W/(m_K)": 2.7}, "structure": {"cell": {"a": 6.409, "b": 11.184, "c": 6.443, "beta": 109.06}, "sites": [["Cu", "4a", 0, 0.0842, 0], ["Cu", "4a", 0.007, 0.2532, 0.5007], ["Ge", "4a", 0.0219, 0.4121, 0.0199], ["S", "4a", 0.3794, 0.083, 0.1326], ["S", "4a", 0.3823, 0.249, 0.6291], ["S", "4a", 0.3892, 0.4149, 0.1262]], "relaxed_in": "vdW-DF-cx", "starting_structure": "a calculated one from the Materials Project"}, "notes_on_the_results": {"notes": ["Sound, from the elastic constants by VASP's vdW-DF-cx: in a polycrystal 5.28 km/s lengthwise and 2.72 in shear, from a bulk modulus of 81.5 GPa, a shear modulus of 33.2 GPa and a density of 4.50 g/cm³. Its acoustic impedance is 23.8 MRayl.", "The three waves' speeds in km/s are 5.58, 2.91 and 2.43 along a; 5.57, 3.16 and 2.13 along b; 5.36, 2.80 and 2.45 along c. Over all directions they range from 2.13 to 5.70.", "Debye temperature: 341 K, from a mean speed of 3.01 km/s, which is over the single crystal's directions and weights the slowest waves most.", "Cahill's model gives 0.78 W/(m K) at 300 K for the conductivity that its lattice would have as a glass, which is roughly the least that it could have.", "Slack's formula gives 2.7 W/(m K) at 300 K, for 12 atoms in the primitive cell and a Grüneisen parameter of 1.91, which is only guessed from Poisson's ratio, 0.32. No scattering of phonons was calculated."]}, "run_times": {"this_calculation": ["The learned potential PET-OMat, finite-difference Hessian to precondition DFT's relaxation, 8 runs (12 atoms): 9 to 11 s each on 4 vCPUs (AMD EPYC), summing to 80 s.", "VASP, vdW-DF-cx relaxation in a fixed cell for the elastic constants, 8 runs (12 atoms, 9×9×9 k-mesh, 3 steps): 16 to 46 min each on 16 vCPUs, summing to 4.0 h.", "Together these used 65 vCPU-hours."]}}